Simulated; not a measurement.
{"formula": "MgCoO3", "space_group": "P-1", "property": "magnetic ground state among collinear orders", "method": {"name": "r²SCAN+U (U = 2.3 eV on Co)", "program": "dft", "known_error": "On oxides and halides with a U in our tests, it told rightly whether a magnet has a net moment or is an antiferromagnet in 158 of 184, missed measured ordered moments by 0.3 μB on average, and gave an order to 10 of 11 that really have none. Its competing phases and elements may have used one too. Put on one zero, their energies agreed within 0.13 meV per atom in nine of ten, but about one magnetic run in fifty ended in another state."}, "notes": ["The moments are spins alone, and a site's is that within a sphere whose radius is about 0.4 of its atom's shortest bond.", "A label such as O1 counts that element's sites, in the structure's order.", "In our tests on oxides, the gap in r²SCAN with a U missed measured ones by 0.5 eV on average, and was about as often too wide as too narrow.", "With a U, an order of the d orbitals can distort a crystal far more than it really does."], "caution": "Some of these results are doubtful; see the notes after them.", "values": {"magnetic_order": "antiferromagnetic", "kind_of_order_is_decided_in_this_method": true, "net_moment_μB_per_formula_unit": 0.0, "site_moments_μB": {"Co": [0.93, -0.93], "O1": [0.1, -0.1], "O2": [0.07, -0.07]}, "list_of_orders": [{"order": "the ground state's order (spins opposed in all of the Co–Co pairs at 2.80 Å, all at 2.82 Å, all at 2.87 Å and all at 4.35 Å)", "energy_meV_per_magnetic_atom": -7.5}, {"order": "spins opposed in all of the Co–Co pairs at 2.80 Å, all at 2.82 Å, all at 2.87 Å and none at 4.35 Å", "energy_meV_per_magnetic_atom": -6.9}, {"order": "spins opposed in all of the Co–Co pairs at 2.80 Å, none at 2.82 Å, none at 2.87 Å and none at 4.35 Å", "energy_meV_per_magnetic_atom": -5.4}, {"order": "spins opposed in all of the Co–Co pairs at 2.80 Å, none at 2.82 Å, none at 2.87 Å and all at 4.35 Å", "energy_meV_per_magnetic_atom": -4.8}, {"order": "parallel spins", "energy_meV_per_magnetic_atom": 0}]}, "structure": {"cell": {"a": 4.863, "b": 4.878, "c": 5.303, "alpha": 116.74, "beta": 90.5, "gamma": 119.2}, "sites": [["Mg", "2i", 0.1429, 0.2796, 0.4202], ["Co", "2i", 0.3346, 0.6831, 0.0197], ["O", "2i", 0.0643, 0.7782, 0.2311], ["O", "2i", 0.2821, 0.824, 0.7667], ["O", "2i", 0.4546, 0.513, 0.2303]], "relaxed_in": "r²SCAN+U (U = 2.3 eV on Co)", "starting_structure": "a calculated one from the Materials Project"}, "ground_state": {"method": "r²SCAN+U", "program": "dft", "energy_above_hull_meV_per_atom": 97}, "notes_on_the_results": {"notes": ["By their coarse meshes of k-points, the list's energies can be several meV off.", "The crystal's relaxation began in space group R-3 with 10 atoms in the primitive cell, and didn't keep that symmetry.", "Learned potentials relaxed some other structures of this formula and put them higher, and DFT didn't calculate them, so one may still be lower.", "Spins are opposed in all of the Co–Co pairs at 2.79 Å and in all at 2.82 Å. The spins form alternating (100) layers, 1.3 to 2.7 Å apart.", "This is the lowest state found from 22 collinear starts. The list's distances and energies, per Co, are from rougher runs with fewer k-points, on the structure relaxed from parallel spins. With the two compared states relaxed and with the full k-points, this state lies 8.0 meV per Co below parallel spins. The list leaves out further states, from −4.3 up.", "The electrons with a U may settle in several states, and this is the lowest that a search found in this cell. The orbitals with a U have less symmetry than the starting structure, and the atoms were free to follow. A run that starts from free atoms' orbitals, with high parallel spins, ends instead in another insulating state. That lies 11 meV per atom above the lowest state that a search of the orbitals finds, with both on a starting guess that a learned potential had relaxed and DFT hadn't."]}}